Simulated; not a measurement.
{"formula": "Nb3Pb", "space_group": "Pm-3n", "property": "relaxed structure and formation energy", "method": {"name": "r²SCAN", "program": "dft", "known_error": "On alloys and other crystals with few anions or none in our tests, it missed measured formation enthalpies by 0.05 eV per atom and volumes by 1.5% on average. Its competing phases and elements may have used one too. Put on one zero, their energies agreed within 0.13 meV per atom in nine of ten, but about one magnetic run in fifty ended in another state."}, "notes": ["A learned potential took the relaxation's first steps, and DFT finished it. No distortion of lower symmetry was looked for, except any that an order of spins or orbitals brings, so the crystal may be unstable against one.", "The values with spin–orbit coupling rest on a further run, with no atom moved and the spins started along c. All the others leave it out.", "The hull is built from a list of measured and predicted phases of these elements, in the same method. Most of those were relaxed by a learned potential and then loosely by DFT, which in a few left the potential's cell as it was.", "In our tests the cohesive energies of 22 transition metals missed by 0.4 eV per atom on average, and a compound carries its elements' errors in proportion.", "Without spin–orbit coupling, which lowers free atoms of Tl, Pb, Bi and Po, the cohesive energy is too high.", "The states at the Fermi level are averaged over about 0.1 eV.", "The formation energy is relative to bcc Nb and fcc Pb.", "Our list of phases has no other structure of this formula, so none was compared."], "caution": "Some of these results are doubtful; see the notes after them.", "structure": {"cell": {"a": 5.352}, "sites": [["Nb", "6c", 0.25, 0, 0.5], ["Pb", "2a", 0, 0, 0]], "relaxed_in": "r²SCAN", "before_relaxation": {"source": "a measured one from the Crystallography Open Database", "space_group": "Pm-3n", "cell": {"a": 5.27}, "sites": [["Nb", "6c", 0.25, 0, 0.5], ["Pb", "2a", 0, 0, 0]]}}, "values": {"formation_energy_eV_per_atom": 0.027, "energy_above_hull_meV_per_atom": 34, "cohesive_energy_eV_per_atom": 5.5, "band_gap_eV": 0.0, "states_at_fermi_level_per_eV_per_atom": 1.49, "unenhanced_sommerfeld_coefficient_mJ_per_K2_per_mol_of_atoms": 3.51, "density_g_per_cm3": 10.53, "volume_Å3_per_atom": 19.16, "magnetic_order": "ferromagnetic", "kind_of_order_is_decided_in_this_method": false, "formation_energy_with_spin_orbit_eV_per_atom": 0.024, "band_gap_with_spin_orbit_eV": 0.0, "dimensions_of_bonding": 3, "is_polar": false, "nearest_neighbours_Å": {"Nb–Nb": 2.68, "Nb–Pb": 2.99}, "neighbours": {"Nb": "10 Nb (2 at 2.68 and 8 at 3.28 Å) and 4 Pb at 2.99 Å", "Pb": "12 Nb at 2.99 Å [icosahedron]"}, "lowest_mixture_of_other_formulas": [{"formula": "Nb5Pb", "space_group": "Pmmm", "share_of_atoms": 0.9, "formation_energy_eV_per_atom": -0.008, "structure_is_from": "our own calculations"}, {"formula": "Pb", "share_of_atoms": 0.1}], "energy_above_that_mixture_meV_per_atom": 34}, "measured": ["Measured at an unlisted temperature: a = 5.270 Å (Monatshefte für Chemie 94, 473, 1963; COD 1523834). The relaxed volume is 4.7% larger.", "Measured: band gap 0 eV (A15, a metal, no gap).", "Measured: formation enthalpy -41.6 kJ/mol (high-temperature direct synthesis calorimetry).", "Measured: formation enthalpy -41.6 kJ/mol, or -0.1078 eV/atom (high-temperature direct synthesis calorimetry).", "Measured: volume 18.30 Å³/atom (diffraction)."], "notes_on_the_results": {"notes": ["Its moments are too faint for the states to be ranked, so the kind of order isn't decided.", "The relaxed crystal is itself among the listed phases, one from the Materials Project, and the Materials Project or the COD lists a sample in its space group.", "DFT often gives a metal weak moments that the real one lacks, so this one's may not be real.", "Its states at the Fermi level have no value with spin–orbit coupling, since the ground state and the further runs with it and without it don't all have the same net moment, which may or may not be the coupling's doing."]}, "run_times": {"relaxation_and_ground_state": ["r²SCAN single point, 8 runs: from 6 s (8 atoms, 256 k-points, light settings) to 29 s (16 atoms, 128 k-points, spin-polarised, light settings) on 4 vCPUs, summing to 2.3 min.", "r²SCAN single point (16 atoms, 128 k-points, spin-polarised, light settings): 11 s on 16 vCPUs (Intel Xeon).", "r²SCAN relaxation, 2 runs (8 atoms, 256 k-points, spin-polarised, 4 steps): 14 to 35 s each on 4 vCPUs.", "r²SCAN single point with band energies, 2 runs (8 atoms, 9×9×9 k-mesh, bands at 68 k-points, spin-polarised): 8 to 9 s each on 16 vCPUs (Intel Xeon).", "r²SCAN single point with density of states, 2 runs (8 atoms, 128 k-points, 1,024-point k-mesh for the density of states, spin-polarised): 35 to 38 s each on 4 vCPUs (Intel Xeon).", "r²SCAN+SOC single point with density of states (8 atoms, 128 k-points, 1,024-point k-mesh for the density of states): 1.7 min on 16 vCPUs (Intel Xeon).", "Together these used 52 vCPU-minutes."]}}